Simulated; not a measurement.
{"formula": "SrCa2Te3", "space_group": "Immm", "property": "large polarons", "method": {"name": "r²SCAN+rVV10, by Fröhlich's model and Feynman's solution of it, from the band masses, the Born charges and the vibrations at Γ, with the response to a field in r²SCAN", "program": "dft", "known_error": "In our tests on six simple semiconductors and halides, the electrons' coupling lay within 20% of the value that follows from measurements in five (listed by Devreese, arXiv:cond-mat/0004497) and was half of it in CuCl (whose measured phonon we took from memory), and holes, edges of d or f bands and compounds of Pb, Bi or Po weren't tested."}, "notes": ["Spin–orbit coupling is left out. Where an edge is made of the levels of Te, other than s levels, it can change that carrier's mass severalfold, and the other values change with the mass.", "Masses are in electron masses, at the polar phonons' energy from each band edge, and α is the Fröhlich coupling. The model leaves out short-range forces, which can trap a carrier whatever its α.", "Here k is in the reciprocal vectors of the cell that is given.", "The remaining notes are on the crystal's structure and ground state.", "The gap in r²SCAN+rVV10 is typically 20 to 30% too narrow, by our tests.", "With spin–orbit coupling a gap in r²SCAN+rVV10 is usually too narrow, so it needn't be nearer the real one than the gap without."], "caution": "Some of these results are doubtful; see the notes after them.", "structure": {"cell": {"a": 4.561, "b": 6.472, "c": 13.688}, "sites": [["Sr", "2a", 0, 0, 0], ["Ca", "4i", 0, 0, 0.3345], ["Te", "2d", 0.5, 0, 0.5], ["Te", "4j", 0.5, 0, 0.1738]], "relaxed_in": "r²SCAN+rVV10", "starting_structure": "a calculated one from the Alexandria database"}, "values": {"electron_frohlich_coupling": null, "electron_polaron_binding_meV": null, "electron_polaron_mass_m_e": null, "hole_frohlich_coupling": 1.38, "hole_polaron_binding_meV": 35, "hole_polaron_mass_m_e": 0.69, "mean_longitudinal_polar_phonon_meV": 25}, "ground_state": {"method": "r²SCAN+rVV10", "program": "dft", "energy_above_hull_meV_per_atom": 11, "magnetic_order": "none"}, "notes_on_the_results": {"notes": ["ε∞ is 5.74 and ε₀ is 11.1, and 1/ε∞ − 1/ε₀, as a mean over directions, is 0.0845. The longitudinal polar modes that screen most lie at about 26 meV.", "Electrons, at the zone-boundary point k = (0, 0, 1): the conductivity mass is 0.35, and α uses ⟨√m⟩² = 0.40. Summed over the polar modes, α is 1.25, and with a mean phonon of 25 meV the length √(ħ/2mω) is 19.7 Å. The polaron is bound by 31.6 meV, and its mass is 0.46. With the band's anisotropy, the coupling is taken to add to the polaron's mass as α = 1.43 would in a round band. By direction and band, the masses run from about 0.26 to 1.3 or more, so one mass stands for them only roughly. None of these numbers for the electrons counts as a value, since in r²SCAN+rVV10 another valley at the zone-boundary point k = (0.5, 0, 0.5), or a flat stretch of the band, lies within 0.05 eV of their edge, and the model leaves that out.", "Holes, at Γ: the conductivity mass is 0.53, and α uses ⟨√m⟩² = 0.48, over 3 bands. Summed over the polar modes, α is 1.38, and with a mean phonon of 25 meV the length √(ħ/2mω) is 17.8 Å. The polaron is bound by 34.9 meV, and its mass is 0.69. By direction and band, the masses run from about 0.18 to 0.79 or more, so one mass stands for them only roughly."]}, "run_times": {"this_property": ["r²SCAN+rVV10 finite-difference Γ-point phonons with their ground state (6 atoms, 72 k-points): 28 s on 16 vCPUs (AMD EPYC).", "r²SCAN DFPT permittivity and Born charges with their ground state (6 atoms, 72 k-points, further k-points of its own for the field's response): 48 s on 4 vCPUs (AMD EPYC).", "r²SCAN+rVV10 single point with band energies, 4 runs (6 atoms, 48 k-points): from 8 s (bands at 15 k-points) to 13 s (bands at 56 k-points) on 4 vCPUs (AMD EPYC), summing to 42 s.", "Together these used 13 vCPU-minutes."]}}